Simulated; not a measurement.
{"formula": "C4H10CaN8O6", "space_group": "P-1", "property": "orbital make-up of the electronic states", "method": {"name": "r²SCAN+rVV10, with Löwdin's projections of the states", "program": "our DFT code", "known_error": "In our tests on 61 crystals, our DFT code and VASP agreed within 0.05 eV on a centre and 1 point on a share nine times in ten, but another choice of orbitals often changes a share by 10 to 60% of itself, and typically moves a centre by 0.1 eV, or by 0.3 for an early metal's d and 0.7 for a metal's p."}, "notes": ["Our DFT code projects the states on free atoms' orbitals, made orthogonal by Löwdin's method, and our own script averages over energy, so counts and shares are approximate.", "A shell's centre is the mean energy of the middle 80% of its filled states, over all its element's atoms, and its marks are the means around their 10% and 90% points. Its count includes its share of the bonds, so a formally empty shell has one too.", "Energies are from the valence-band top, and states are counted down to −12 eV. A shell may have gaps between its marks, so its centre is a mean and needn't be a level. Weight in a distant band can pull a mark far out, and the centre too.", "The shares of the highest filled and the lowest empty state are means over any states that are degenerate with them. Those within 0.3 eV can differ, since a flatter band nearby can outweigh that state.", "The rest of the states lies in shells that aren't named, such as most elements' outer s, or in no orbital, as between the atoms. Most metals' empty p shells aren't projected on, so their neighbours' counts and shares take in part of that weight.", "The empty d shell of Ca is projected on for the shares, and not for the counts.", "The d shell of Ca is wide enough to take in part of the neighbours' states, so its weight in the filled states can be too high.", "The remaining notes are on the crystal's structure and ground state.", "The gap in r²SCAN+rVV10 is typically 20 to 30% too narrow, by our tests."], "caution": "Some of these results are doubtful; see the notes after them.", "values": {"filled_shells": {"C 2p": {"electrons_per_atom": 2.1, "centre_eV": -6.24, "lower_mark_eV": -10.6, "upper_mark_eV": -1.1}, "O 2p": {"electrons_per_atom": 5.0, "centre_eV": -4.21, "lower_mark_eV": -8.1, "upper_mark_eV": -1.6}, "N 2p": {"electrons_per_atom": 3.2, "centre_eV": -4.94, "lower_mark_eV": -10.2, "upper_mark_eV": -1.2}, "H 1s": {"electrons_per_atom": 0.4, "centre_eV": -7.53, "lower_mark_eV": -9.4, "upper_mark_eV": -4.7}}, "shares_within_0.3_eV_of_the_valence_band_top_percent": {"N 2p": 46, "O 2p": 29, "C 2p": 23, "the rest": 1}, "shares_within_0.3_eV_of_the_conduction_band_bottom_percent": {"N 2p": 76, "C 2p": 16, "O 2p": 4, "the rest": 3}, "shares_of_the_highest_filled_state_percent": {"N 2p": 46, "O 2p": 31, "C 2p": 22, "the rest": 1}, "shares_of_the_lowest_empty_state_percent": {"N 2p": 75, "C 2p": 16, "O 2p": 5, "the rest": 3}}, "structure": {"cell": {"a": 7.362, "b": 7.496, "c": 10.964, "alpha": 76.17, "beta": 88.31, "gamma": 62.94}, "sites": [["Ca", "2i", 0.2003, 0.2352, 0.4563], ["C", "2i", 0.0126, 0.6848, 0.0583], ["C", "2i", 0.1128, 0.261, 0.7578], ["C", "2i", 0.4119, 0.3981, 0.9189], ["C", "2i", 0.4233, 0.6656, 0.2517], ["O", "2i", 0.0035, 0.1214, 0.3504], ["O", "2i", 0.165, 0.5554, 0.5082], ["O", "2i", 0.223, 0.1681, 0.6816], ["O", "2i", 0.2924, 0.7569, 0.3205], ["O", "2i", 0.3807, 0.1319, 0.2775], ["O", "2i", 0.4273, 0.8445, 0.5144], ["N", "2i", 0.0437, 0.5479, 0.262], ["N", "2i", 0.1185, 0.5194, 0.1471], ["N", "2i", 0.1359, 0.1708, 0.8892], ["N", "2i", 0.269, 0.9346, 0.0614], ["N", "2i", 0.288, 0.9805, 0.9457], ["N", "2i", 0.3126, 0.5562, 0.8242], ["N", "2i", 0.4129, 0.5198, 0.7166], ["N", "2i", 0.4207, 0.7477, 0.1222], ["H", "2i", 0.0335, 0.7077, 0.959], ["H", "2i", 0.0896, 0.7784, 0.7227], ["H", "2i", 0.0995, 0.0061, 0.3178], ["H", "2i", 0.2088, 0.6274, 0.4352], ["H", "2i", 0.2478, 0.5428, 0.5816], ["H", "2i", 0.3221, 0.2529, 0.2057], ["H", "2i", 0.3719, 0.3803, 0.0149], ["H", "2i", 0.4054, 0.7543, 0.588], ["H", "2i", 0.3912, 0.8084, 0.4415], ["H", "2i", 0.4734, 0.9496, 0.7286]], "relaxed_in": "r²SCAN+rVV10", "starting_structure": "a measured one from the Crystallography Open Database"}, "ground_state": {"method": "r²SCAN+rVV10", "program": "our DFT code", "energy_above_hull_meV_per_atom": 247, "magnetic_order": "none"}, "notes_on_the_results": {"notes": ["What a shell has below the lowest energy that is counted, as in the 2s bands of N, O and F, is left out, so its count can be short. That limit may run through a band here, so the marks and centres of C 2p and N 2p may depend on it."]}, "run_times": {"this_property": ["Our DFT code, r²SCAN+rVV10 single point with density of states, 2 runs (58 atoms, 48 k-points, 486-point k-mesh for the density of states): 2.4 to 3.4 min each on 16 vCPUs (AMD EPYC).", "Of these, the runs added for the analysis of the shells (methods run: r²SCAN+rVV10) used 54 vCPU-minutes.", "Of these, the runs added for the analysis of the band edges (methods run: r²SCAN+rVV10) used 38 vCPU-minutes.", "A calculation may also rest on runs that weren't added for it."]}}